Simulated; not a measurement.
{"formula": "BaU2N4", "space_group": "Fd-3m", "property": "magnetic ground state among collinear orders", "method": {"name": "r²SCAN", "program": "dft", "known_error": "On compounds of Ce, Yb and the actinides in our tests, it told rightly whether a magnet has a net moment or is an antiferromagnet in 29 of 41, and gave moments to 30 of 43 that have no magnetic order. Its competing phases and elements may have used any of our builds. Put on one zero, their energies agreed within 0.13 meV per atom in nine of ten, but about one magnetic run in fifty ended in another state."}, "notes": ["The moments are spins alone, and a site's is that within a sphere whose radius is about 0.4 of its atom's shortest bond.", "The values with spin–orbit coupling rest on a further run, with no atom moved and the spins started along c. All the others leave it out. A small change in an actinide's spin doesn't show that the coupling matters little.", "A partly filled 5f shell has several states in r²SCAN, and a calculation can end in one that is up to 0.1 eV per atom above the lowest, with another gap and another ranking of the magnetic orders. In our tests against measurement, r²SCAN bound U₂N₃ too strongly, by 0.12 to 0.15 eV per atom, though it had UN's formation energy right.", "The moments on uranium are the spins alone, without the orbital moment, which opposes the spin and is usually as large or larger. The real moments on uranium, and their order, may be quite different, or they may vanish.", "r²SCAN puts the filled 5f levels of uranium too high and the empty ones too low, so the real gap may be much wider than r²SCAN's.", "With spin–orbit coupling a gap in r²SCAN is usually too narrow, so it needn't be nearer the real one than the gap without."], "caution": "Some of these results are doubtful; see the notes after them.", "values": {"magnetic_order": "ferromagnetic", "kind_of_order_is_decided_in_this_method": true, "net_moment_μB_per_formula_unit": 2.0, "magnetisation_T": 0.18, "site_moments_μB": {"U": 0.94, "N": -0.08}, "with_spin_orbit": {"sizes_of_spin_moments_μB": {"U": 0.85}, "net_spin_moment_μB_per_formula_unit": 1.85}, "without_it_on_the_same_k_points": {"sizes_of_spin_moments_μB": {"U": 0.94}, "net_spin_moment_μB_per_formula_unit": 2.0}, "list_of_orders": [{"order": "parallel spins", "energy_meV_per_magnetic_atom": 0}, {"order": "spins opposed in 1/3 of the U–U pairs at 3.56 Å and 2/3 at 6.17 Å", "energy_meV_per_magnetic_atom": 1.3}, {"order": "spins opposed in half of the U–U pairs at 3.56 Å and half at 6.17 Å", "energy_meV_per_magnetic_atom": 1.8}, {"order": "spins opposed in 2/3 of the U–U pairs at 3.56 Å and 1/3 at 6.17 Å", "energy_meV_per_magnetic_atom": 2.4}]}, "structure": {"origin_choice": 2, "cell": {"a": 10.074}, "sites": [["Ba", "8a", 0.125, 0.125, 0.125], ["U", "16d", 0.5, 0.5, 0.5], ["N", "32e", 0.2768, 0.2768, 0.2768]], "relaxed_in": "r²SCAN", "starting_structure": "a guess, made by putting other elements into another crystal's structure, and relaxing or resizing it with learned potentials"}, "ground_state": {"method": "r²SCAN", "program": "dft", "energy_above_hull_meV_per_atom": 0}, "notes_on_the_results": {"notes": ["By their coarse meshes of k-points, the list's energies can be several meV off.", "This is the lowest state found from six collinear starts. The list's distances and energies, per U, are from rougher runs with fewer k-points, on the structure relaxed from parallel spins. With the full k-points, and relaxed only where that promised a gain, the best other state lies 1.3 meV per U higher. The list leaves out further states, from +2.4 up."]}}